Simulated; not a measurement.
{"formula": "Hf2Co3Ru", "space_group": "P6_3/mmc", "property": "relaxed structure and formation energy", "method": {"name": "r²SCAN", "program": "dft", "known_error": "On magnetic metals in our tests, it missed measured formation enthalpies by 0.08 eV per atom and volumes by 2% on average. Its competing phases and elements may have used any of our builds. Put on one zero, their energies agreed within 0.13 meV per atom in nine of ten, but about one magnetic run in fifty ended in another state."}, "notes": ["A learned potential took the relaxation's first steps, and DFT finished it. No distortion of lower symmetry was looked for, except any that an order of spins or orbitals brings, so the crystal may be unstable against one.", "The values with spin–orbit coupling rest on a further run, with no atom moved and the spins started along c. All the others leave it out.", "The hull is built from a list of measured and predicted phases of these elements, in the same method. Most of those were relaxed by a learned potential and then loosely by DFT, which in a few left the potential's cell as it was.", "In our tests the cohesive energies of 22 transition metals missed by 0.4 eV per atom on average, and a compound carries its elements' errors in proportion.", "The states at the Fermi level are averaged over about 0.1 eV.", "The formation energy is relative to hcp Hf, ferromagnetic fcc Co (lower in r²SCAN than its usual form) and hcp Ru.", "Our list of phases has no other structure of this formula, so none was compared.", "r²SCAN puts the magnetic metals Cr, Fe and Co too low in energy beside many of their compounds, so one that has been made can seem unstable, most of all where that element is among its competing phases. In our tests, the formation energies of CoSb, Co₂P, Zr₂Co, HfCo₂, FeGe, FeSi and Cr₃Si lay about 0.1 to 0.2 eV per atom above measured ones, but those of Pt's alloys with Cr or Fe (CrPt₃, FePt, FePt₃ and Fe₃Pt) lay about as far below.", "r²SCAN can give a metal moments that are too large, or that the real one lacks, and can choose the wrong order."], "values": {"formation_energy_eV_per_atom": -0.319, "energy_above_hull_meV_per_atom": 130, "cohesive_energy_eV_per_atom": 5.85, "band_gap_eV": 0.0, "states_at_fermi_level_per_eV_per_atom": 0.7, "unenhanced_sommerfeld_coefficient_mJ_per_K2_per_mol_of_atoms": 1.66, "density_g_per_cm3": 12.3, "volume_Å3_per_atom": 14.28, "magnetic_order": "antiferromagnetic", "kind_of_order_is_decided_in_this_method": true, "net_moment_μB_per_formula_unit": 0.0, "formation_energy_with_spin_orbit_eV_per_atom": -0.323, "band_gap_with_spin_orbit_eV": 0.0, "states_at_fermi_level_with_spin_orbit_per_eV_per_atom": 0.71, "dimensions_of_bonding": 3, "is_polar": false, "nearest_neighbours_Å": {"Co–Co": 2.35, "Co–Ru": 2.56, "Hf–Co": 2.84}, "neighbours": {"Hf": "9 Co (6 at 2.84 and 3 at 3.07 Å), 3 Ru at 2.85 Å and 4 Hf (1 at 3.02 and 3 at 3.05 Å)", "Co": "4 Co (2 at 2.35 and 2 at 2.47 Å), 2 Ru at 2.56 Å and 6 Hf (4 at 2.84 and 2 at 3.07 Å) [icosahedron]", "Ru": "6 Co at 2.56 Å and 6 Hf at 2.85 Å [icosahedron]"}, "lowest_mixture_of_other_formulas": [{"formula": "Hf6Co23", "space_group": "Fm-3m", "share_of_atoms": 0.569, "formation_energy_eV_per_atom": -0.211, "structure_is_from": "the Materials Project"}, {"formula": "HfRu", "space_group": "Pm-3m", "share_of_atoms": 0.333, "formation_energy_eV_per_atom": -0.864, "structure_is_from": "the Materials Project"}, {"formula": "HfCo", "space_group": "Pm-3m", "share_of_atoms": 0.098, "formation_energy_eV_per_atom": -0.412, "structure_is_from": "the Materials Project"}], "energy_above_that_mixture_meV_per_atom": 130}, "structure": {"cell": {"a": 4.818, "c": 8.524}, "sites": [["Hf", "4f", "1/3", "2/3", 0.0726], ["Co", "6h", 0.829, 0.658, 0.25], ["Ru", "2a", 0, 0, 0]], "relaxed_in": "r²SCAN", "before_relaxation": {"source": "a calculated one from the Alexandria database", "space_group": "P6_3/mmc", "cell": {"a": 4.898, "c": 8.192}, "sites": [["Hf", "4f", "1/3", "2/3", 0.0682], ["Co", "6h", 0.828, 0.656, 0.25], ["Ru", "2a", 0, 0, 0]]}}, "run_times": {"relaxation_and_ground_state": ["The learned potential PET-OMat, first guess at the structure, which DFT may not use (12 atoms): 12 s on 4 vCPUs (AMD EPYC).", "r²SCAN single point, 5 runs (12 atoms): from 12 s (320 k-points, light settings) to 34 s (320 k-points, spin-polarised, light settings) on 4 vCPUs (Intel Xeon), summing to 1.9 min.", "r²SCAN single point, 16 runs (spin-polarised): from 19 s (12 atoms, 600 k-points) to 2.3 min (24 atoms, 160 k-points, light settings) on 16 vCPUs, summing to 13 min.", "r²SCAN relaxation, 3 runs (spin-polarised): from 24 s (12 atoms, 320 k-points, 9 steps) to 80 s (24 atoms, 128 k-points, 7 steps) on 16 vCPUs (Intel Xeon), summing to 3.0 min.", "r²SCAN single point with band energies (24 atoms, 300 k-points, bands at 95 k-points, spin-polarised): 2.5 min on 16 vCPUs (Intel Xeon).", "r²SCAN single point with density of states (24 atoms, 72 k-points, 576-point k-mesh for the density of states, spin-polarised): 45 s on 16 vCPUs (Intel Xeon).", "r²SCAN+SOC single point with density of states (24 atoms, 72 k-points, 576-point k-mesh for the density of states): 3.8 min on 16 vCPUs (Intel Xeon).", "Together these used 6.3 vCPU-hours."]}}